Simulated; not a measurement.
{"step": "H2* → 2 H*", "covered_by": "tmm*, 4 in the cell, or 3.0 a nm²", "abbreviations": {"tmm": "trimethylenemethane, C4H6"}, "face": "Ru(10-15)", "about": "Part of a network of reactions for the thermal atomic layer deposition of Ru on itself. The slab was cut from the crystal at rev-vdW-DF2's lattice (a = 2.711, c = 4.276 Å), and is 7.2 Å thick, with its lowest 50% of atoms held. It has narrow (0001) terraces, between steps of both close-packed sorts. In rev-vdW-DF2's tests of this slab with Cl, CO and an adatom, a finer k-mesh than the energies' moved an energy of adsorption by up to 0.01 eV (0.6%), a wider cell (where the site was the same) by 0.01 eV (0.6%), and more held layers by 0.13 eV (7.0%), where the percentages are of those energies' mean size.", "method": "Plane-wave PAW DFT in our DFT code. rev-vdW-DF2 made the structures and vibrations, from starts that learned potentials proposed, and r²SCAN+rVV10, optB88-vdW and RPBE are single points on those structures. optB88-vdW is close kin to rev-vdW-DF2, so their agreement shows little. RPBE has no dispersion, so it binds large fragments too weakly, to the slab and to each other. A star marks what is adsorbed. Energies are electronic, with no zero-point energy unless they say so. PET-MAD ran with D3 dispersion. The slab is Ru80, with its lowest 40 atoms held, in a cell of 1.35 nm² by 22.5 Å, with a dipole correction. Its k-mesh is 2×2 shifted for structures and 3×3 for energies, which are extrapolated from a Gaussian smearing of 0.2 eV. Each energy had a search for lower electronic states. rev-vdW-DF2's also tested for a magnet, and the other methods have spin only where it found one. In a bond or a structure the slab's atoms are marked (s) and the layer's (l), and z is from the slab's highest atom under the layer alone. Atoms count as bonded within 1.22 times the sum of their covalent radii plus 0.1 Å, and hollows of different stacking aren't told apart. Wavenumbers are with the slab held still, so by the reduced mass the stretch of a bond to one of its atoms is too low, by up to about half where that atom is much the lighter. The layer is held still too, so the stretch of a heavy atom's bond to one of its light atoms can be several times too low. The layer's copies are spectators, and whatever the equation names is added to them. Every structure has that same count, which stay whole on the slab but are arranged anew, and its energy is taken against the layer alone, as its own search arranged it, which needn't be the lowest way. What is added can squeeze the spectators into the rest of a small cell, which can cost more than on a wide face at this coverage. Only a metal atom that is added, bare or in a complex, may bond to spectators, and not if one of its ligands is their like. Any other bond to one counts as another species, and so as another step. Whether such a layer would form, or last at a process's temperature, isn't tested here. Each reactant and product is at its lowest found, in a cell of its own with the whole layer. But H2* was sought by landing the free molecule, so a lower form may lie behind a barrier. A path may pass through such a form, and the values still count from the given one.", "the_layer_alone_in_rev-vdW-DF2": {"copies_by_their_bonds": {"C to 1 Ru (×3)": 2, "C to 1 Ru (×4)": 2}}, "search": "The learned potential PET-MAD began 18 scans and 40 guesses with the bonds half made, tried tops in 80 further arrangements of the spectators, and refined the lowest. DFT tried 3 of its lowest paths, and a lower one may exist. Moves between sites, of the spectators too, are taken to be faster than the step.", "known_errors": ["Against 15 barriers of small molecules on Ru, Rh, Ir and NiAl, derived from measurements (three are those of functionals that match molecular beams, one of them RPBE), the mean absolute error was 0.41 eV (46% of the mean size) in rev-vdW-DF2, 0.50 (55%) in r²SCAN+rVV10, 0.35 (39%) in optB88-vdW and 0.16 (18%) in RPBE. On average rev-vdW-DF2 put the 7 from the gas 0.56 eV (77%) too low, the 5 splittings on the surface 0.29 eV (31%) too low and the 3 recombinations 0.28 eV (22%) too high. In rev-vdW-DF2, 29 differences between them of over 0.2 eV (0.87 on average) were 58% off, and 86% had the right sign. So rev-vdW-DF2 missed our pass mark (0.2 eV and 25%, with differences under 50% off and 85% right in sign). RPBE met it. Trends between faces are barely tested. No measured case had a halogen, a precursor or a large ligand, or was on Mo or a silicide.", "That check is of clean faces. Among spectators only two values were checked, water's binding among O on Ru and CO's barrier to burning among O on Rh (with 0.44 of a layer, against the measured 0.5), and the mean absolute error was 0.18 eV (20% of the mean size) in rev-vdW-DF2, 0.33 (37%) in r²SCAN+rVV10, 0.18 (21%) in optB88-vdW and 0.27 (30%) in RPBE. These are too few for a pass.", "A lower arrangement may exist. A fragment that is no step's reactant has seldom had such a start.", "Of 161 random states and tops on covered faces, a search twice as long from another seed found one lower by over 0.1 eV for 29 (18%), by 1.12 eV at most, and only a higher one for 25. It found one for 1 of the 2 that had none.", "In 14 random cases with no spin in the narrower cells, VASP's r²SCAN+rVV10 gave the saddles' heights over their two ends within 0.008 eV of this program's on average (1.0% of their mean size), and 0.04 eV at worst."], "outcome": "In DFT a rough band between a minimum of the reactants and one of the products showed no saddle above both, so the top is the highest minimum on it.", "top_above_the_reactants_eV": {"covered": {"rev-vdW-DF2": 0.06, "r²SCAN+rVV10": 0.04, "optB88-vdW": 0.09, "RPBE": 0.04, "range": "0.05 eV, of values near zero (0.05 eV without RPBE)"}, "clean": {"rev-vdW-DF2": 0.11, "r²SCAN+rVV10": 0.07, "optB88-vdW": 0.12, "RPBE": 0.13}}, "top_above_the_free_molecule_eV": {"covered": {"rev-vdW-DF2": -0.26, "r²SCAN+rVV10": -0.39, "optB88-vdW": -0.2, "RPBE": 0.04, "range": "0.43 eV, 193% of their mean size (0.19 eV without RPBE)", "signs": "differ, but only by RPBE's"}, "clean": {"rev-vdW-DF2": -0.5, "r²SCAN+rVV10": -0.69, "optB88-vdW": -0.42, "RPBE": -0.28}}, "top_above_the_products_eV": {"covered": {"rev-vdW-DF2": 0.69, "r²SCAN+rVV10": 0.68, "optB88-vdW": 0.73, "RPBE": 0.63, "range": "0.10 eV, 15% of their mean size (0.05 eV without RPBE)"}, "clean": {"rev-vdW-DF2": 0.78, "r²SCAN+rVV10": 0.82, "optB88-vdW": 0.79, "RPBE": 0.77}}, "reaction_energy_eV": {"covered": {"rev-vdW-DF2": -0.63, "r²SCAN+rVV10": -0.64, "optB88-vdW": -0.64, "RPBE": -0.59, "range": "0.05 eV, 8% of their mean size (0.01 eV without RPBE)", "signs": "agree"}, "clean": {"rev-vdW-DF2": -0.68, "r²SCAN+rVV10": -0.75, "optB88-vdW": -0.67, "RPBE": -0.64}}, "rise_of_the_top_from_the_clean_face_eV": {"rev-vdW-DF2": 0.24, "r²SCAN+rVV10": 0.3, "optB88-vdW": 0.23, "RPBE": 0.32, "range": "0.09 eV, 33% of their mean size (0.07 eV without RPBE)", "signs": "agree"}, "entrance": "PET-MAD pressed the molecule through the layer onto the slab and lifted it off in several ways, and DFT relaxed only the highest point of the lowest one or two, with the height of its centre held and springs that keep its bonds from stretching far, which can raise it. A point whose layer then moved by over 0.8 Å is passed over, so the easiest way in may be lower. It lay 5.3 Å from the slab, and at -0.04 eV against the free molecule in rev-vdW-DF2. So no clear barrier over the gas was seen, but the potential may hide one further in. The layer moved by up to 0.4 Å in that relaxation, so a point further in may lie higher.", "rates": {"about": "By transition-state theory, at kT/h over the highest in free energy of the top and the two sides, with no tunnelling, diffusion or count of equivalent paths. Where two fragments meet, a constant is per site, and is to be multiplied by both coverages. The adsorbate's atoms vibrate harmonically on a rigid slab, with imaginary modes and those under 50 cm⁻¹ raised to that, which understates the entropy of what is loosely bound. They leave out the layer's own vibrations and the entropy of its arrangements.", "°C": [200, 300, 400], "forward": {"rev-vdW-DF2_zero_point_change_to_the_top_eV": -0.02, "rev-vdW-DF2_prefactor_over_the_top_at_300_°C_per_s": "1.7e+13", "log10_rate_constant_per_s": {"rev-vdW-DF2": [12.6, 12.8, 13.0], "r²SCAN+rVV10": [12.8, 13.0, 13.1], "optB88-vdW": [12.4, 12.6, 12.8], "RPBE": [12.9, 13.0, 13.1], "range": [0.5, 0.4, 0.3], "range_without_RPBE": [0.4, 0.4, 0.3]}}, "backward": {"rev-vdW-DF2_zero_point_change_to_the_top_eV": 0.0, "rev-vdW-DF2_prefactor_over_the_top_at_300_°C_per_s": "5.6e+13", "log10_rate_constant_per_s": {"rev-vdW-DF2": [6.2, 7.7, 8.7], "r²SCAN+rVV10": [6.4, 7.8, 8.8], "optB88-vdW": [5.9, 7.4, 8.4], "RPBE": [6.8, 8.2, 9.1], "range": [0.9, 0.8, 0.7], "range_without_RPBE": [0.5, 0.4, 0.4]}}, "from_the_gas": {"about": "Of an ideal gas that is trapped at every collision, and then either leaves or takes this step, on 15 sites a nm². It assumes a free way to where the path begins, which may be a ready hole in the layer, so the real chance may be orders of magnitude lower.", "collisions_per_site_and_s_at_10_Pa": [57000.0, 52000.0, 48000.0], "log10_chance_per_collision_if_the_way_in_is_free": {"rev-vdW-DF2": [0.0, -0.1, -0.1], "r²SCAN+rVV10": [0.0, 0.0, 0.0], "optB88-vdW": [-0.2, -0.2, -0.3], "RPBE": [-2.2, -2.0, -1.8], "range": [2.2, 2.0, 1.8], "range_without_RPBE": [0.2, 0.2, 0.3]}}}, "in_rev-vdW-DF2": {"apart": {"H2*": "H to 1 Ru (×2)", "H*": "H to 3 Ru"}, "along_the_path": {"before": {"eV_against_the_top_on_the_structures_mesh": 0.0, "parting_H1–H2_Å": 0.96, "bonded": "H to 1 Ru (×2)"}, "top": {"eV_against_the_top_on_the_structures_mesh": 0.0, "parting_H1–H2_Å": 0.96, "bonded": "H to 1 Ru (×2)"}, "after": {"eV_against_the_top_on_the_structures_mesh": -0.26, "parting_H1–H2_Å": 1.94, "bonded": "H to 3 Ru; H to 1 Ru"}}, "at_the_top": {"bonds_to_the_slab_Å": {"H1–Ru(s)": [1.74], "H2–Ru(s)": [1.72]}, "own_bonds_Å": {"H1–H2": 0.96}, "bader_charge_e": -0.08, "bader_charges_e": {"H1": -0.01, "H2": -0.07}, "work_function_eV": {"the_layer_alone": 4.15, "with_it": 4.19}, "wavenumbers_cm-1": "213 245 436 793 1707 2063", "to_the_nearest_spectators_Å": ["H2–H(l) 2.15", "H1–H(l) 2.23", "H2–C(l) 2.87"], "structure_Å": "H1 0.00 0.00 0.32; H2 -0.77 0.26 0.83; Ru(s) -1.30 0.26 -0.81; H(l) -2.20 1.03 2.25; H(l) 1.22 1.05 1.87; C(l) -2.54 -1.60 2.11"}}, "doubts": ["Some of these results are doubtful; see the notes after them."], "notes_on_the_results": {"doubts": ["On PET-MAD 29 of 40 starts of H2* on the clean face broke up, so it may split as it lands. Its state is only the lowest that stayed whole.", "Another path has a saddle in rev-vdW-DF2, at +0.13 eV from this top."]}, "run_times": ["a search for a fragment's layers with the learned potential PET-MAD (160 atoms): 4,257 s on 16 vCPUs (AMD EPYC).", "anneals by molecular dynamics, and relaxations with a learned potential, and not DFT (120 atoms): 92 s on one shared H100.", "relaxations with a learned potential, and not DFT (120 atoms): 2 s on one shared H100.", "rev-vdW-DF2 relaxation of a slab in our DFT code, 5 runs (120 atoms): 188 to 642 s each on 16 vCPUs (AMD EPYC, Intel Xeon).", "rev-vdW-DF2 single point on a slab in our DFT code, with a search for lower electronic states, 4 runs (120 to 122 atoms): 48 to 1,100 s each on 16 vCPUs (AMD EPYC, Intel Xeon).", "a search for a fragment's poses with the learned potential PET-MAD (82 atoms): 436 s on 16 vCPUs (Intel Xeon).", "a search for a step's saddles with the learned potential PET-MAD, 2 runs (82 to 122 atoms): 1,786 to 1,835 s each on 16 vCPUs (AMD EPYC).", "a search for a fragment's poses among spectators with the learned potential PET-MAD (122 atoms): 956 s on 16 vCPUs (AMD EPYC).", "rev-vdW-DF2 search for a saddle and its ends in our DFT code, with the learned potential PET-MAD choosing the steps (122 atoms): 4,806 s on 16 vCPUs (Intel Xeon).", "r²SCAN+rVV10 single point on a slab in our DFT code, with a search for lower electronic states, 2 runs (120 to 122 atoms): 327 to 742 s each on 16 vCPUs (Intel Xeon).", "optB88-vdW single point on a slab in our DFT code, with a search for lower electronic states, 2 runs (120 to 122 atoms): 122 to 277 s each on 16 vCPUs (Intel Xeon).", "RPBE single point on a slab in our DFT code, with a search for lower electronic states, 2 runs (120 to 122 atoms): 63 to 123 s each on 16 vCPUs (AMD EPYC, Intel Xeon).", "rev-vdW-DF2 force constants of an adsorbate by finite differences in our DFT code (122 atoms): 247 s on 16 vCPUs (AMD EPYC)."]}